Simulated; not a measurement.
{"formula": "Al2O3", "space_group": "C2/m", "property": "vacancy", "of": {"defect": "Al vacancy", "charge": 0}, "method": {"name": "r²SCAN supercell, relaxed in a fixed cell", "program": "dft", "known_error": "In 25 pure metals the vacancy's energy was 0.3 eV from the measured one on average and up to 1.1 eV off, and five vacancies other than O's in compounds with a gap were 0.2 to 1.1 eV too low; no alloy or metallic compound was checked, and of magnetic compounds only two oxides, whose O vacancies were 0.3 and 0.9 eV too high."}, "notes": ["Only the neutral defect was calculated, though in a crystal with a gap a charged one may cost less.", "An element's sites are numbered in the order in which the structure lists them.", "The remaining notes are on the crystal's structure and ground state.", "A real form can lie above another if it is made at high pressure or temperature. DFT can also misrank two forms, as r²SCAN puts rutile above anatase, and hcp Co above bcc.", "The gap in r²SCAN is typically 20 to 30% too narrow, by our tests."], "values": {"formation_energy_with_its_atom_put_in_its_element_eV": null, "element_as": null, "change_of_net_moment_muB": null}, "structure": {"cell": {"a": 11.809, "b": 2.91, "c": 5.62, "beta": 104.05}, "sites": [["Al", "4i", 0.0904, 0, 0.2957], ["Al", "4i", 0.342, 0, 0.1828], ["O", "4i", 0.1606, 0, 0.6089], ["O", "4i", 0.1735, 0, 0.067], ["O", "4i", 0.4952, 0, 0.7573]], "relaxed_in": "r²SCAN", "starting_structure": "a measured one from the Crystallography Open Database"}, "ground_state": {"method": "r²SCAN", "program": "dft", "energy_above_hull_meV_per_atom": 21, "magnetic_order": "none"}, "notes_on_the_results": {"notes": ["Its energy isn't settled. It changes the moments of atoms over 5.1 Å away by up to 0.7 μB, so either its own holes or electrons have settled far from it, or the whole supercell has turned magnetic. In a supercell of 100 atoms that repeats every 10.2 Å, the calculation gave 12.14 eV for the vacancy on Al1, against fcc Al (space group Fm-3m). The cell's net moment changed by 1.00 μB. A lone vacancy's energy in this crystal may be very different, so nothing here counts as a value. A learned potential (PET-OMat) gave DFT its first guess. Four further starting structures for DFT, on one of the sites, had a new bond between two of the vacancy's anions. Those gave no clearly lower form.", "The remaining notes are on the crystal's structure and ground state.", "The crystal lies 21 meV per atom above another structure of this formula, a measured one (COD 2300448) in space group R-3c."]}, "run_times": {"this_property": ["The learned potential PET-OMat, relaxations of a supercell with a vacancy (99 atoms, 2 defect positions): 1.9 min on 16 vCPUs (Intel Xeon).", "r²SCAN relaxation in a fixed cell, 13 runs (9 k-points): from 26 s (100 atoms, 5 steps) to 1.9 min (99 atoms, spin-polarised, 9 steps) on 16 vCPUs (AMD EPYC), summing to 15 min.", "r²SCAN single point, 13 runs (99 atoms, spin-polarised): from 33 s to 66 s (both of those: 9 k-points) on 16 vCPUs (AMD EPYC), summing to 10 min.", "r²SCAN single point, 2 runs (10 atoms): 6 s (90 k-points) and 8 s (160 k-points) on 4 vCPUs (AMD EPYC).", "Together these used 7.1 vCPU-hours.", "Its runs, timed or not, include those on the perfect crystal, but not any shared ones behind its element's energy."]}}